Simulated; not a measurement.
{"formula": "SrFe2Al3", "space_group": "Cmcm", "property": "altermagnetism and spin splitting", "method": {"name": "r²SCAN", "program": "dft", "known_error": "Its classing of a given order agreed with a second analysis for all 137 antiferromagnets in our tests, so it is as sure as the calculated order and structure."}, "notes": ["The remaining notes are on the crystal's structure and ground state.", "r²SCAN puts the magnetic metals Cr, Fe and Co too low in energy beside many of their compounds, so one that has been made can seem unstable, most of all where that element is among its competing phases.", "r²SCAN can give a metal moments that are too large, or that the real one lacks, and can choose the wrong order."], "values": {"is_altermagnet": false, "largest_spin_moment_within_a_sphere_μB": 2.54, "best_other_order_less_best_altermagnet_meV_per_magnetic_atom": -367}, "structure": {"cell": {"a": 10.476, "b": 8.371, "c": 5.1}, "sites": [["Sr", "4c", 0, 0.1613, 0.25], ["Fe", "8e", 0.2946, 0, 0], ["Al", "4c", 0, 0.5556, 0.25], ["Al", "8g", 0.2046, 0.7658, 0.25]], "relaxed_in": "r²SCAN", "starting_structure": "a guess, made by putting other elements into a known structure and scaling its cell"}, "ground_state": {"method": "r²SCAN", "program": "dft", "energy_above_hull_meV_per_atom": 53, "magnetic_order": "antiferromagnetic"}, "notes_on_the_results": {"notes": ["In the calculated order, spins are parallel out to 2.55 Å, and opposed in all of the Fe–Fe pairs at 4.29 Å and in all at 4.99 Å. The real crystal's pattern can be another.", "It isn't an altermagnet, since an inversion takes one spin's atoms to the other's, which makes the two spins' bands the same at every k-point. Of the orders that were searched, the best altermagnet lies 367 meV per Fe higher. That compares the best order of each sort on the structure and k-points of the search's rougher runs, and so leaves out what each gains by relaxing."]}}